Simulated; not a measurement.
{"formula": "Li2ZrF6", "space_group": "P-31m", "property": "Bader charges", "method": {"name": "r²SCAN, with Bader's analysis of the density", "program": "our DFT code", "known_error": "In our tests on over 100 crystals, our DFT code's and VASP's mean charges of an element differed by 0.01 e in the median, and by about 0.3 e at most, in perchlorates, where our DFT code's match a calculation with all the electrons."}, "notes": ["A Bader charge is not an oxidation state: in a salt it's usually smaller, and in an alloy it also counts how the atoms share the space.", "Our own script averages the atoms' charges, and gives any maximum of the density on a bond between two like atoms of a non-metal or metalloid to those atoms.", "The remaining notes are on the crystal's structure and ground state.", "The gap of a halide in r²SCAN is typically 25 to 35% too narrow, by our tests."], "structure": {"cell": {"a": 4.951, "c": 4.642}, "sites": [["Li", "2c", "1/3", "2/3", 0], ["Zr", "1b", 0, 0, 0.5], ["F", "6k", 0.3304, 0, 0.2431]], "relaxed_in": "r²SCAN", "starting_structure": "a measured one from the Crystallography Open Database"}, "values": {"mean_charges_e": {"Li": 0.92, "Zr": 2.9, "F": -0.79}, "mean_basin_volumes_Å3": {"Li": 2.9, "Zr": 9.8, "F": 13.8}}, "ground_state": {"method": "r²SCAN", "program": "our DFT code", "energy_above_hull_meV_per_atom": 0, "magnetic_order": "none"}, "run_times": {"this_property": ["Our DFT code, r²SCAN single point with Bader charges (9 atoms, 8×8×8 k-mesh): 8 s on 4 vCPUs (AMD EPYC)."]}}